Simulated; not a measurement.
{"formula": "Na2PdS2", "space_group": "Immm", "property": "relaxed structure and formation energy", "method": {"name": "r²SCAN", "program": "dft", "known_error": "On compounds other than oxides and halides in our tests, it missed measured formation enthalpies by 0.06 eV per atom and volumes by 1.6% on average. Its competing phases and elements may have used any of our builds. Put on one zero, their energies agreed within 0.13 meV per atom in nine of ten, but about one magnetic run in fifty ended in another state."}, "notes": ["A learned potential took the relaxation's first steps, and DFT finished it. No distortion of lower symmetry was looked for, except any that an order of spins or orbitals brings, so the crystal may be unstable against one.", "The hull is built from a list of measured and predicted phases of these elements, in the same method. Most of those were relaxed by a learned potential and then loosely by DFT, which in a few left the potential's cell as it was.", "In our tests the cohesive energies of 22 transition metals missed by 0.4 eV per atom on average, and a compound carries its elements' errors in proportion."], "structure": {"cell": {"a": 3.515, "b": 6.712, "c": 8.352}, "sites": [["Na", "4i", 0, 0, 0.3032], ["Pd", "2b", 0, 0.5, 0.5], ["S", "4g", 0, 0.2355, 0]], "relaxed_in": "r²SCAN", "before_relaxation": {"source": "a guess, made by putting other elements into another crystal's structure, and relaxing or resizing it with learned potentials", "space_group": "Immm", "cell": {"a": 3.518, "b": 6.634, "c": 8.366}, "sites": [["Na", "4i", 0, 0, 0.3048], ["Pd", "2b", 0, 0.5, 0.5], ["S", "4g", 0, 0.2368, 0]]}}, "values": {"formation_energy_eV_per_atom": -0.982, "energy_above_hull_meV_per_atom": 14, "cohesive_energy_eV_per_atom": 3.41, "band_gap_eV": 0.76, "gap_is_direct": false, "least_direct_gap_eV": 1.47, "density_g_per_cm3": 3.65, "volume_Å3_per_atom": 19.7, "magnetic_order": "none", "dimensions_of_bonding": 3, "is_polar": false, "nearest_neighbours_Å": {"Pd–S": 2.36, "Na–S": 2.99}, "neighbours": {"Na": "6 S at 2.99 Å [distorted NaS₆ trigonal prism]", "Pd": "4 S at 2.36 Å [PdS₄ square, angles 84 to 96°]", "S": "2 Pd at 2.36 Å (96° apart) and 6 Na at 2.99 Å"}, "shortest_distances_of_other_pairs_Å": {"Na–Pd": 3.08, "Na–Na": 3.29, "Pd–Pd": 3.51}, "lowest_mixture_of_other_formulas": [{"formula": "Na2Pd3S4", "space_group": "Immm", "share_of_atoms": 0.6, "formation_energy_eV_per_atom": -0.769, "structure_is_from": "our own calculations"}, {"formula": "Na2S", "space_group": "Fm-3m", "share_of_atoms": 0.4, "formation_energy_eV_per_atom": -1.274, "structure_is_from": "the Materials Project"}], "energy_above_that_mixture_meV_per_atom": -12}, "notes_on_the_results": {"notes": ["Through its 6 S, Na shares a face with 1 Na, edges with 9 Na and 4 Pd, and corners with 8 Na (Na–S–Na 141°) and 4 Pd. Through its 4 S, Pd shares edges with 8 Na and 2 Pd, and corners with 8 Na.", "The formation energy is relative to bcc Na, fcc Pd (ferromagnetic in r²SCAN, unlike the real metal; the moments lower that metal by about 10 meV per Pd atom) and orthorhombic S₈.", "The crystal lies 14 meV per atom above another structure of this formula, one from the Materials Project in space group Cmc2_1. That structure has a formation energy of −0.996 eV per atom and 19.9 Å³ per atom, and is listed with 10 atoms in its primitive cell. On its own mesh of k-points, that structure's gap is 1.2 eV in r²SCAN. The Materials Project or the COD lists a sample in that space group.", "The relaxed crystal is itself among the listed phases, one built by analogy with a form of K₂PdS₂.", "No moments survive from a start with parallel spins.", "The band gap is indirect, from the zone-boundary point k = (0, 0, 1) to a point near k = (0.26, 0.49, 0). The least direct gap lies at a point near k = (0.25, 0.5, 0). Here k is in the reciprocal axes of the conventional cell.", "At its size, the gap in r²SCAN is typically 20 to 40% too narrow, by our tests, and can be under half the real one."]}, "run_times": {"relaxation_and_ground_state": ["The learned potential PET-MAD, first guess at the structure, which DFT may not use (5 atoms): 9 s on 4 vCPUs (AMD EPYC).", "r²SCAN single point, 3 runs (5 atoms): from 7 s (135 k-points, spin-polarised) to 12 s (432 k-points) on 4 vCPUs (Intel Xeon), summing to 26 s.", "r²SCAN relaxation (5 atoms, 192 k-points, 6 steps): 16 s on 4 vCPUs (Intel Xeon).", "r²SCAN single point with band energies, 2 runs (5 atoms, 288 k-points): 9 s (bands at 15 k-points) and 15 s (bands at 193 k-points) on 4 vCPUs (Intel Xeon).", "Together these used 5.0 vCPU-minutes."]}}